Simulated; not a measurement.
{"formula": "MgMoO4", "space_group": "P2/c", "property": "point defect", "of": {"defect": "N on O's site", "site": ["O", "4g", 0.2438, 0.1217, 0.5975]}, "method": {"name": "r²SCAN supercell at one k-point, searched from several starting structures in PBEsol, corrected for its size, and set against HSE06's band edges", "program": "VASP 6.6.1, with our DFT code for the band edges and the permittivity, and pydefect 0.10.1 for the correction", "known_error": "Twenty-four acceptors' levels were 0.26 eV from measured ones on average, and mostly too deep; formation energies were 0.5 eV off for Schottky and Frenkel pairs, nearly all in halides, and a like calculation of neutral oxygen vacancies was 0.8 eV off."}, "notes": ["Only the nearest neighbours are listed, so longer bonds may be left out. In such a compound of Mo, HSE06's gap may be too wide as well as too narrow, and the levels' depths err with it. The edges' error also passes into the formation energies of charged states, and of those with a shallow or localised carrier.", "The remaining notes are on the crystal's structure and ground state.", "The gap in r²SCAN is typically 20 to 30% too narrow, by our tests."], "caution": "Some of these results are doubtful; see the notes after them.", "structure": {"cell": {"a": 4.691, "b": 5.701, "c": 4.884, "beta": 89.98}, "sites": [["Mg", "2e", 0, 0.177, 0.25], ["Mo", "2f", 0.5, 0.6895, 0.25], ["O", "4g", 0.2438, 0.1217, 0.5975], ["O", "4g", 0.2836, 0.3931, 0.0591]], "relaxed_in": "r²SCAN", "starting_structure": "a calculated one from the Materials Cloud three-dimensional crystals database, as copied in the data set Massive Atomic Diversity"}, "values": {"host_band_gap_eV": 3.95, "stable_charges": [3, 2, -1], "further_charges_may_be_stable": true, "transition_levels": [{"charges": "+3/+2", "above_valence_band_eV": 1.32, "below_conduction_band_eV": 2.63}, {"charges": "+2/-1", "above_valence_band_eV": 1.8, "below_conduction_band_eV": 2.15}], "formation_energy_with_fermi_level_at_valence_band_top_eV": {"+3": -1.4, "+2": -0.08, "+1": 1.74, "0": 3.62, "-1": 5.33}, "formation_energy_with_fermi_level_in_mid_gap_eV": 3.35, "growth_for_these_energies": {"favours_the_defect": "most", "chemical_potentials_from_elements_at_0_K_eV": {"N": -1.03, "O": -2.39}, "in_equilibrium_with": ["N₂ gas at 1000 K and 1 bar", "solid MgO from the Materials Project", "solid Mg₂Mo₃O₈ from our own calculations"]}, "unpaired_electrons": {"+3": 0, "+2": 1, "-1": 0}, "capture_of_a_carrier": {"charge_before": 0, "captures": "electron", "zero_phonon_line_eV": 2.24, "relaxation_energy_eV": 1.06, "mean_phonon_energy_meV": 77, "huang_rhys_factor": 13.8, "classical_barrier_to_nonradiative_capture_eV": 0.32, "emission_peak_if_radiative_eV": 1.17, "emission_width_at_300_K_eV": 0.71}}, "ground_state": {"method": "r²SCAN", "program": "our DFT code", "energy_above_hull_meV_per_atom": 6, "magnetic_order": "none"}, "notes_on_the_results": {"notes": ["Charges from +3 to −1 were calculated, in a supercell of 96 atoms whose images lie 11.0 Å apart. There, at one mean-value k-point, away from Γ, VASP relaxed 17 defect structures with PBEsol, and then, with r²SCAN, the best at each charge that the defect held. A relaxation stops, often at its first step in the second functional, once it is predicted to gain under 4 meV more in the first or 8 meV in the second, and that gain is counted. One that runs out of steps may have up to 50 meV left. The size correction (after Kumagai and Oba) uses a static permittivity of 11.3 to 19.8 by axis. Of two sites it is on the one that is lowest at a charge of −1, by 0.14 eV in PBEsol. Its other charges were started only there, and on another site its levels may differ.", "Aligned by the mean electrostatic potential, HSE06's valence-band top lies 0.74 eV below r²SCAN's, and its conduction-band bottom 0.29 eV above r²SCAN's, whose gap is 2.91 eV with the supercell's settings. Unless it is said below, a deep level stays put while those edges move, so its depth changes by that edge's shift.", "The level (+2/−1) takes more than one electron at once, but there the charge +1 lies 0.02 eV higher and 0 lies 0.09 eV higher, so near that a negative U isn't shown.", "At a charge of −1, it has 1 Mo at 1.70 Å and 1 Mg at 2.10 Å, where O had 1 Mo at 1.78 Å and 1 Mg at 2.07 Å. At a charge of +2, with one unpaired electron and 57% of the atoms' spin on one N, it has 1 O at 1.34 Å and 1 Mg at 2.20 Å, where O had 1 Mo at 1.78 Å and 1 Mg at 2.07 Å (of which 1 Mo is now 2.12 Å away), and lies 0.7 Å off the site, and one O atom has moved 0.8 Å towards the defect's site. At a charge of +3, it has 1 O at 1.25 Å and 1 Mg at 2.18 Å, where O had 1 Mo at 1.78 Å and 1 Mg at 2.07 Å (of which 1 Mo is now 2.20 Å away), and lies 0.8 Å off the site, and one O atom has moved 1.1 Å towards the defect's site.", "At a charge of 0 the defect can capture an electron from the conduction-band bottom, which frees 2.24 eV. The atoms then move, by 1.7 amu^½ Å in mass-weighted distance, and give 1.06 eV to phonons, so the emission peaks at 1.17 eV. Of that relaxation, 0.30 eV is the correction for the cell's size, mostly for the ions' polarisation beyond it. The motion and its forces are only those within the cell. By the forces that set off that motion, the phonons' mean energy is 77 meV, and so the Huang–Rhys factor is 14. That makes the band 0.67 eV wide at half its height in the cold, and 0.71 eV at 300 K. The two states' parabolas cross 0.32 eV up, which is the classical barrier to capture without light. Any error in HSE06's gap passes into these energies. This capture is at the level (0/−1), 1.71 eV above the valence-band top and 2.24 eV below the conduction-band bottom. That isn't among the levels above, since the state at a charge of 0 misses being stable by 0.09 eV where it comes nearest. In that state, with one unpaired electron and 60% of the atoms' spin on one N, it has 1 Mo at 1.83 Å and 2 Mg at 2.12 to 2.20 Å, where O had 1 Mo at 1.78 Å and 2 Mg at 2.07 to 2.18 Å. Stiff modes rule the phonons' mean energy, so the Huang–Rhys factor is a lower bound. The electron is taken from its band's edge, though by this method it first traps itself in this crystal, by 0.29 eV, which would lower the zero-phonon line by as much. In our tests in GaN, this method's emission peaks were 0.15 to 0.9 eV too low.", "N₂ and O₂ are taken as no richer than at 1000 K and 1 bar, and all else is at 0 K. With the Fermi level less than 0.47 eV above the valence-band top its energy is below zero, so it would form until it had pushed the Fermi level back.", "The remaining notes are on the crystal's structure and ground state.", "The crystal lies 6 meV per atom above another structure of this formula, a measured one (COD 2300504) in space group C2/m."]}, "run_times": {"this_property": ["Our DFT code, r²SCAN single point (12 atoms, 72 k-points): 7 s on 4 vCPUs (AMD EPYC).", "Our DFT code, HSE06 single point with band energies (12 atoms, 72 k-points, bands at 5 k-points): 58 s on 16 vCPUs (AMD EPYC).", "Our DFT code, r²SCAN single point with band energies (12 atoms, 160 k-points, bands at 4 k-points): 10 s on 4 vCPUs (AMD EPYC).", "Our DFT code, r²SCAN DFPT Γ-point phonons, permittivity and Born charges with their ground state (12 atoms, 108 k-points, further k-points of its own for the field's response): 21 s on 16 vCPUs (Intel Xeon).", "pydefect, finite-size charge corrections, 25 runs: 2 to 4 s each on 4 vCPUs, summing to 66 s.", "Its runs, timed or not, include those on the perfect crystal, and any on an element, but not those behind its hull of competing phases."]}}